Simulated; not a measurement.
{"formula": "YSc2Sn", "space_group": "Cmcm", "property": "altermagnetism and spin splitting", "method": {"name": "r²SCAN", "program": "dft", "known_error": "Its classing of a given order agreed with a second analysis for all 137 antiferromagnets in our tests, so it is as sure as the calculated order and structure."}, "notes": ["The values leave out spin–orbit coupling.", "The remaining notes are on the crystal's structure and ground state.", "r²SCAN can give a metal moments that are too large, or that the real one lacks, and can choose the wrong order."], "values": {"is_altermagnet": false, "largest_spin_moment_within_a_sphere_μB": 0.3}, "structure": {"cell": {"a": 4.401, "b": 21.272, "c": 4.495}, "sites": [["Y", "4c", 0, 0.1898, 0.25], ["Sc", "4c", 0, 0.56, 0.25], ["Sc", "4c", 0, 0.945, 0.25], ["Sn", "4c", 0, 0.3401, 0.25]], "relaxed_in": "r²SCAN", "starting_structure": "a calculated one from the Alexandria database"}, "ground_state": {"method": "r²SCAN", "program": "dft", "energy_above_hull_meV_per_atom": 23, "magnetic_order": "antiferromagnetic"}, "notes_on_the_results": {"notes": ["In the calculated order, spins are parallel out to 3.40 Å, and opposed in all of the Sc1–Sc1 pairs at 4.40 Å and in none at 4.49 Å. An element's sites are numbered as they come in the structure. The real crystal's pattern can be another.", "It isn't an altermagnet, since a translation takes one spin's atoms to the other's, which makes the two spins' bands the same at every k-point. None of the orders that were searched is one."]}}